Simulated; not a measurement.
{"material": "amorphous SiO₂/largely crystalline HfO₂ with an oxide layer of 50% Ho and 50% W", "family": "dipole layers between amorphous silica and largely crystalline hafnia", "design": {"dopant": "W", "codopant": "Ho", "share": 50}, "added_cations_1e14_per_cm2": {"Ho": 3.63, "W": 3.63}, "method": "Learned potentials made this structure. NEP89 quenched the two films, and PET-MAD relaxed them, and then, with every mass set to 25 u, melted the middle of the stack at 5000 K, held it at 3200 K for 4.5 ps, cooled it to 1400 K in 9 ps and then to 100 K, and relaxed it. r²SCAN in our DFT code at 500 eV (PAW, Γ point, dipole correction) then relaxed it for up to 12 steps, towards 0.12 eV/Å. Atoms tagged 0 stayed where the potentials put them, and those tagged 2 moved as one body. The undoped stacks' and crystalline oxides' values were calculated beforehand in our DFT code, with the same PAW files. A threshold shift is the vacuum step of a blank, which is the same stack with a layer of HfO₂, less this stack's. The learned potential is poor for open 4f shells, so it melted Y in place of Ho, and only the DFT relaxation tells the two apart. There Ho is trivalent, with its 4f electrons held in the core, so their levels are left out of the gap.", "check_against_measurements": "This method missed its check: for six elements, differences between mean shifts were 0.32 V off, where 0.25 was allowed and predicting no change gives 0.44. That supports a large change's direction, and not its size. The other quantities are unchecked. No measured shift was compared for Ho. No measured shift was compared for W.", "limits": "There is no silicon channel, gate metal or fixed charge, and the layer was put at the interface by hand. The potentials have no explicit long-range electrostatics. PET-MAD's energies favour large dipoles more than r²SCAN's do, so it probably exaggerates differences between layers. The slab's free faces can set its gap. The melt's height is fixed by an assumed volume for each oxide, which the added thickness mostly repeats.", "note": "This is one small glass. Its step scatters from glass to glass by 0.6 to 1.2 V, depending on the layer, so only the mean of many is a prediction. A state's shares are as our DFT code divides it among the atoms, and another division would give other shares.", "caution": "Some of these results are doubtful; see the notes after them.", "zero_of_the_shifts": "The blank only adds HfO₂ to HfO₂, which should shift nothing, yet its vacuum step lies 0.26 ± 0.05 V from that of the stack with no layer, for an unknown cause. So the zero of these shifts is unsure by about that much, and those from the blank were mostly more negative than the measured ones. This layer's mean shift is negative from the blank and positive from the stack with no layer, so the calculation doesn't show which way it moves a threshold.", "threshold_shift_of_all_cells_V": {"mean": -0.226, "standard_error": 0.082, "cells": 126, "mean_from_the_stack_with_no_layer": 0.037}, "r2SCAN": {"vacuum_step_hafnia_less_silica_eV": -0.759, "slab_gap_eV": 2.75, "highest_filled_state_shares": {"O": 0.95, "Si": 0.0, "Hf": 0.04, "Ho": 0.0, "W": 0.0}, "lowest_empty_state_shares": {"O": 0.41, "Si": 0.02, "Hf": 0.01, "Ho": 0.0, "W": 0.55}, "threshold_shift_V": -0.863, "largest_force_left_eV_per_angstrom": 0.102, "dopants": {"Ho": {"effective_coordination_number": 5.48, "oxygen_bond_angstrom": 2.255, "share_of_its_oxygens_on_Si": 0.2, "share_of_its_oxygens_on_Hf": 0.6}, "W": {"effective_coordination_number": 4.77, "oxygen_bond_angstrom": 1.859, "share_of_its_oxygens_on_Si": 0.22, "share_of_its_oxygens_on_Hf": 0.39}}, "Si_O_Si_bridges": 43, "oxygens_on_one_Si": 10, "O_O_bonds": 0}, "structure_from_the_learned_potentials": {"cell_angstrom": [10.5, 10.5, 30.0], "elements": "O Si O Si O O O Si Si Si Si O O O O O O O Si O O O O O O O O Si Si O O O Si Si Si Si O O O O O Si O Si Si O O Si O O O Si Si Si O O Si O O O O O O O O O O Si Si O O Si O O O O Hf O Hf O Hf O O O O O O O Hf O O O O Hf O Hf Hf Hf Hf Hf O O O O O O O O Hf Hf O O O O O O O O Hf Hf O O Hf O Hf O O Hf O Hf O Hf O O Hf O Hf O Hf Hf O Hf O O O Ho Ho O Ho O Ho O O O O O W O O O O W O O O W O O O W", "tags": "11100011011101111000110011011101001011001111000111100000000100000100000112211211111112122112122122112222121111211122211212222222211211212212112211111111111111111111111111", "positions_angstrom": [[8.018, 4.85, 12.618], [3.876, 4.947, 17.607], [6.211, 2.765, 9.488], [8.991, 2.382, 6.437], [5.299, 9.043, 7.336], [9.316, 6.219, 5.351], [4.163, 7.743, 15.211], [8.726, 0.962, 11.863], [4.609, 7.704, 7.919], [0.567, 5.059, 10.429], [4.985, 3.281, 10.401], [1.352, 8.819, 12.033], [9.418, 9.768, 7.698], [10.188, 0.369, 11.656], [6.988, 5.751, 9.876], [0.016, 4.106, 11.622], [4.328, 4.732, 9.899], [3.86, 3.095, 8.224], [1.38, 1.75, 6.796], [6.755, 5.609, 5.343], [2.077, 0.47, 10.818], [4.772, 7.426, 9.531], [10.026, 8.776, 5.35], [5.055, 3.831, 6.084], [5.845, 6.24, 12.087], [8.158, 1.236, 10.369], [8.08, 2.36, 7.791], [6.017, 6.945, 10.515], [9.328, 3.878, 12.662], [1.134, 6.454, 10.994], [10.437, 7.407, 7.548], [4.248, 4.003, 16.316], [5.292, 5.45, 6.017], [2.692, 6.386, 6.368], [2.844, 1.144, 9.572], [8.342, 5.941, 8.977], [6.69, 8.322, 10.952], [9.702, 5.394, 9.622], [0.071, 2.704, 6.709], [8.96, 0.892, 5.732], [1.76, 4.296, 9.646], [1.193, 10.429, 12.065], [8.746, 2.397, 12.607], [0.31, 7.824, 11.323], [9.948, 10.167, 6.2], [8.339, 5.241, 7.536], [8.464, 3.611, 5.518], [7.321, 1.67, 9.056], [1.475, 9.669, 17.094], [9.517, 7.555, 12.222], [5.647, 3.585, 11.859], [4.161, 2.634, 6.702], [5.199, 0.071, 7.851], [8.218, 5.172, 5.917], [0.951, 0.298, 6.198], [2.693, 2.35, 6.03], [10.4, 7.28, 5.918], [2.547, 5.174, 7.461], [3.906, 0.121, 8.829], [10.403, 8.568, 9.911], [8.208, 7.57, 8.817], [5.4, 6.366, 7.384], [3.919, 6.022, 5.334], [6.625, 0.3, 8.558], [1.715, 1.569, 8.359], [3.768, 2.203, 10.479], [4.995, 1.237, 6.725], [9.597, 8.398, 8.548], [3.162, 4.442, 8.789], [3.12, 7.67, 7.262], [1.366, 6.71, 5.516], [6.365, 4.79, 12.656], [5.388, 2.958, 20.934], [1.82, 9.801, 24.662], [1.821, 6.303, 24.666], [10.491, 4.768, 19.044], [3.93, 4.535, 20.601], [1.819, 2.8, 24.663], [6.549, 9.895, 19.22], [0.135, 6.392, 20.994], [3.879, 1.047, 20.517], [2.807, 9.757, 20.773], [2.825, 6.263, 20.611], [5.373, 6.257, 20.983], [6.535, 8.864, 14.68], [4.225, 4.553, 22.653], [10.482, 8.038, 18.963], [9.475, 4.558, 22.652], [2.971, 8.051, 24.238], [8.035, 9.743, 20.637], [0.098, 9.765, 20.979], [9.479, 8.05, 22.653], [3.631, 6.441, 17.144], [2.968, 1.051, 24.235], [6.746, 1.053, 22.849], [1.289, 6.347, 19.237], [0.385, 9.801, 23.133], [5.636, 6.302, 23.137], [3.971, 8.08, 20.515], [9.208, 8.054, 20.558], [9.472, 1.057, 22.65], [1.5, 4.553, 22.848], [9.512, 9.805, 24.601], [9.51, 2.805, 24.603], [7.638, 4.568, 19.092], [9.513, 6.302, 24.608], [5.328, 1.064, 19.128], [5.422, 8.073, 19.112], [1.38, 9.87, 19.255], [9.18, 4.55, 20.557], [6.75, 4.554, 22.847], [5.048, 4.856, 18.775], [0.06, 2.795, 20.953], [1.732, 8.373, 15.072], [4.222, 1.052, 22.653], [7.072, 6.302, 24.666], [4.262, 9.804, 24.61], [2.57, 0.982, 18.964], [6.687, 2.708, 19.354], [8.217, 1.053, 24.234], [2.556, 8.097, 18.85], [4.262, 6.3, 24.606], [8.222, 8.052, 24.237], [1.505, 8.052, 22.847], [2.968, 4.55, 24.237], [7.069, 2.804, 24.664], [6.752, 8.051, 22.849], [5.632, 2.804, 23.136], [7.071, 9.801, 24.663], [9.233, 1.014, 20.51], [4.085, 9.186, 17.06], [5.633, 9.801, 23.138], [7.822, 1.077, 18.938], [8.062, 6.347, 20.821], [0.382, 2.803, 23.134], [8.103, 2.764, 20.797], [8.22, 4.553, 24.236], [1.496, 1.052, 22.846], [0.549, 10.168, 15.341], [0.384, 6.304, 23.137], [5.329, 9.799, 20.977], [6.641, 6.356, 19.338], [4.227, 8.058, 22.656], [4.259, 2.802, 24.605], [6.594, 9.791, 17.05], [1.229, 2.756, 19.046], [9.377, 7.369, 17.055], [9.368, 9.079, 15.582], [7.729, 0.339, 15.299], [6.477, 6.919, 16.817], [7.642, 8.305, 12.762], [2.607, 4.551, 18.555], [10.484, 0.882, 18.963], [7.812, 2.808, 15.375], [1.382, 0.339, 13.626], [7.932, 0.009, 12.933], [9.595, 3.432, 15.771], [6.014, 4.519, 14.245], [9.759, 1.268, 15.508], [10.139, 3.974, 14.114], [2.856, 2.877, 20.676], [2.597, 8.018, 16.599], [9.077, 5.016, 16.393], [7.986, 7.848, 18.762], [0.467, 3.126, 16.823], [5.605, 8.345, 16.174], [6.358, 2.992, 17.322], [1.112, 6.848, 17.098], [5.515, 1.636, 15.048], [5.858, 3.223, 15.642]]}, "structure_after_r2SCAN": {"cell_angstrom": [10.5, 10.5, 30.0], "elements": "O Si O Si O O O Si Si Si Si O O O O O O O Si O O O O O O O O Si Si O O O Si Si Si Si O O O O O Si O Si Si O O Si O O O Si Si Si O O Si O O O O O O O O O O Si Si O O Si O O O O Hf O Hf O Hf O O O O O O O Hf O O O O Hf O Hf Hf Hf Hf Hf O O O O O O O O Hf Hf O O O O O O O O Hf Hf O O Hf O Hf O O Hf O Hf O Hf O O Hf O Hf O Hf Hf O Hf O O O Ho Ho O Ho O Ho O O O O O W O O O O W O O O W O O O W", "tags": "11100011011101111000110011011101001011001111000111100000000100000100000112211211111112122112122122112222121111211122211212222222211211212212112211111111111111111111111111", "positions_angstrom": [[8.003, 4.854, 12.474], [3.777, 5.314, 17.466], [6.184, 2.782, 9.447], [8.991, 2.382, 6.437], [5.299, 9.043, 7.336], [9.316, 6.219, 5.351], [4.125, 8.042, 15.092], [8.723, 1.008, 11.814], [4.609, 7.704, 7.919], [0.568, 5.081, 10.421], [4.978, 3.295, 10.385], [1.323, 8.869, 12.042], [9.418, 9.768, 7.698], [10.139, 0.339, 11.543], [6.98, 5.767, 9.858], [0.007, 4.052, 11.532], [4.329, 4.744, 9.883], [3.86, 3.095, 8.224], [1.38, 1.75, 6.796], [6.755, 5.609, 5.343], [2.062, 0.472, 10.766], [4.781, 7.459, 9.527], [10.026, 8.776, 5.35], [5.055, 3.831, 6.084], [5.81, 6.296, 12.011], [8.142, 1.321, 10.346], [8.08, 2.36, 7.791], [6.048, 7.004, 10.486], [9.324, 3.907, 12.588], [1.091, 6.461, 11.06], [10.437, 7.407, 7.548], [4.119, 4.321, 16.199], [5.292, 5.45, 6.017], [2.692, 6.386, 6.368], [2.849, 1.154, 9.556], [8.342, 5.941, 8.977], [6.741, 8.368, 10.927], [9.714, 5.425, 9.606], [0.071, 2.704, 6.709], [8.96, 0.892, 5.732], [1.769, 4.33, 9.645], [1.154, 10.478, 12.0], [8.793, 2.407, 12.611], [0.283, 7.852, 11.355], [9.948, 10.167, 6.2], [8.339, 5.241, 7.536], [8.464, 3.611, 5.518], [7.297, 1.688, 9.036], [1.413, 10.053, 16.926], [9.48, 7.636, 12.256], [5.642, 3.612, 11.836], [4.161, 2.634, 6.702], [5.199, 0.071, 7.851], [8.218, 5.172, 5.917], [0.951, 0.298, 6.198], [2.693, 2.35, 6.03], [10.4, 7.28, 5.918], [2.547, 5.174, 7.461], [3.906, 0.121, 8.829], [10.406, 8.544, 9.91], [8.208, 7.57, 8.817], [5.4, 6.366, 7.384], [3.919, 6.022, 5.334], [6.625, 0.3, 8.558], [1.715, 1.569, 8.359], [3.768, 2.21, 10.473], [4.995, 1.237, 6.725], [9.597, 8.398, 8.548], [3.162, 4.442, 8.789], [3.12, 7.67, 7.262], [1.366, 6.71, 5.516], [6.363, 4.864, 12.558], [5.255, 3.429, 20.786], [1.683, 10.287, 24.487], [1.684, 6.789, 24.491], [10.366, 5.268, 18.85], [3.8, 4.99, 20.446], [1.681, 3.286, 24.487], [6.427, 10.41, 19.039], [0.017, 6.86, 20.822], [3.751, 1.516, 20.342], [2.69, 10.215, 20.594], [2.714, 6.721, 20.46], [5.247, 6.739, 20.791], [6.483, 9.126, 14.598], [4.088, 5.039, 22.478], [10.42, 8.494, 18.793], [9.338, 5.044, 22.476], [2.834, 8.537, 24.063], [7.921, 10.2, 20.417], [-0.024, 10.234, 20.805], [9.341, 8.536, 22.478], [3.569, 6.82, 17.028], [2.83, 1.537, 24.06], [6.609, 1.539, 22.674], [1.199, 6.803, 19.094], [0.248, 10.287, 22.958], [5.499, 6.788, 22.962], [3.882, 8.543, 20.335], [9.106, 8.517, 20.371], [9.335, 1.543, 22.475], [1.363, 5.039, 22.673], [9.374, 10.291, 24.426], [9.372, 3.291, 24.427], [7.553, 5.042, 18.932], [9.376, 6.788, 24.433], [5.207, 1.564, 18.948], [5.353, 8.559, 18.932], [1.272, 10.321, 19.084], [9.069, 5.034, 20.385], [6.613, 5.04, 22.672], [4.954, 5.23, 18.625], [-0.065, 3.282, 20.762], [1.683, 8.688, 14.921], [4.084, 1.538, 22.477], [6.935, 6.788, 24.49], [4.125, 10.29, 24.435], [2.453, 1.445, 18.788], [6.57, 3.21, 19.23], [8.08, 1.539, 24.059], [2.492, 8.535, 18.684], [4.125, 6.786, 24.431], [8.084, 8.538, 24.062], [1.368, 8.538, 22.671], [2.831, 5.036, 24.061], [6.932, 3.29, 24.488], [6.615, 8.537, 22.673], [5.495, 3.29, 22.961], [6.934, 10.287, 24.488], [9.113, 1.485, 20.333], [4.005, 9.586, 16.874], [5.496, 10.287, 22.962], [7.704, 1.584, 18.772], [7.936, 6.824, 20.673], [0.245, 3.289, 22.958], [7.979, 3.245, 20.656], [8.082, 5.039, 24.061], [1.359, 1.538, 22.671], [0.437, 10.453, 15.218], [0.247, 6.79, 22.962], [5.205, 10.29, 20.788], [6.549, 6.819, 19.158], [4.09, 8.544, 22.48], [4.122, 3.288, 24.43], [6.54, 10.172, 16.904], [1.111, 3.204, 18.904], [9.314, 7.652, 16.934], [9.283, 9.325, 15.465], [7.664, 0.6, 15.171], [6.387, 7.252, 16.753], [7.614, 8.428, 12.771], [2.492, 4.969, 18.403], [10.376, 1.333, 18.802], [7.71, 3.015, 15.264], [1.309, 0.543, 13.501], [7.891, 0.09, 12.868], [9.45, 3.709, 15.662], [5.992, 4.75, 14.152], [9.684, 1.528, 15.402], [10.11, 4.15, 14.016], [2.72, 3.338, 20.517], [2.539, 8.379, 16.445], [8.953, 5.343, 16.155], [7.958, 8.22, 18.577], [0.282, 3.449, 16.764], [5.525, 8.682, 16.087], [6.334, 3.479, 17.188], [1.045, 7.234, 16.956], [5.386, 1.891, 15.028], [5.726, 3.507, 15.548]]}, "notes_on_the_results": {"known_limit": "Where our DFT code holds a lanthanide's 4f shell in the core, it uses pslibrary's PAW files with an added f projector. That projector was set by agreement with VASP, so a repeat in VASP isn't wholly independent. "}, "run_times": ["melt and quench of 2 cells with the learned potential PET-MAD, 64 runs (170 atoms): 2,266 to 6,085 s each on 4 vCPUs (AMD EPYC, Intel Xeon).", "r²SCAN relaxation in our DFT code, 127 runs (170 atoms): 151 to 2,371 s each on 16 vCPUs (AMD EPYC, Intel Xeon).", "HSE06 single point in our DFT code, 4 runs (170 atoms): 523 to 592 s each on 16 vCPUs (AMD EPYC)."]}